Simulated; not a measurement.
{"material": "amorphous Y₂₉Hf₂₈Al₂₅La₁₈ oxide", "family": "amorphous high-κ oxides", "design": {"base": "Hf", "second": "La", "second_percent": 18, "third": "Al", "third_percent": 25, "fourth": "Y", "fourth_percent": 29, "nitrogen": 0}, "nominal_atomic_percent": {"Al": 9.47, "Hf": 10.61, "La": 6.82, "O": 62.12, "Y": 10.98}, "method": "One cell of this glass, which learned potentials quenched from the melt and DFT then relaxed. One cell's values scatter about the glass's. Springs kept the hot anions from pairing. So fast a quench leaves more disorder than a real glass has, and the composition may really crystallise or unmix. VASP then calculated the cells in r²SCAN+rVV10 at one k-point, without spin. A cell counts as relaxed if no force is over 0.15 eV/Å. A learned potential proposes how the ions follow a strain or a field, and directions in which it slides are pinned. That can leave one cell's modulus a fifth too high. The moduli are Voigt's averages, an upper bound. Neighbours are counted within 1.32 times the cation's usual distance to its three nearest anions, and their means are over the cations. The mean bond length averages each kind of bond's median. The formation energy is from the elements' crystals and molecules, whose runs had their own cutoff and k-meshes, with no correction. The electrons' responses are plain r²SCAN's. The spectrum is of independent electrons on a finer mesh, with the empty bands raised by HSE06's shift. Tauc's line is fitted where α is 30,000 to 200,000 per cm, and no gap is given where it ends well below the cells' lowest transitions. The index is at 633 nm, from ε∞ in a finite field, with that spectrum's dispersion.", "check_against_measurements": {"summary": "Against measurements on dense films and bulk glasses of oxides and oxynitrides, this method's mean error, and its root-mean-square error in a change, were: density 1% low and 5% (45 cases); Young's modulus 18% low and 21% (29 cases); index 1% high and 3% (34 cases); dielectric constant κ 3% low and 37% (76 cases); Tauc gap 13% low and 23% (31 cases, and 1 with no value). Over amorphous materials of all sorts, they were 1% high and 2% for 50 bond lengths, and 1% high and 13% for 53 coordination numbers. No formation energy or thermal conductivity was compared.", "properties": {"density": {"bar": "met", "least_change_taken_as_resolved": "12%"}, "Young's modulus": {"bar": "missed, with an error in a change of 21% (23% among films), against a bar of 11% and 64% for predicting no change", "least_change_taken_as_resolved": "26%"}, "refractive index": {"bar": "missed, with an error in a change of 4.1% among films, against a bar of 3.5% and 19% for predicting no change", "least_change_taken_as_resolved": "7%"}, "dielectric constant κ": {"bar": "missed, with an error in a change of 37% (45% among films), against a bar of 15% and 90% for predicting no change", "least_change_taken_as_resolved": "57%"}, "Tauc gap": {"bar": "missed, with an error in a change of 23%, against a bar of 9% and 39% for predicting no change", "least_change_taken_as_resolved": "26%"}, "mean bond length": {"bar": "missed, with an error in a change of 2.7% among films, against a bar of 2% and 22% for predicting no change", "least_change_taken_as_resolved": "4%"}, "mean coordination number": {"bar": "missed, with an error in a change of 13% (15% among films), against a bar of 10% and 69% for predicting no change", "least_change_taken_as_resolved": "17%"}}}, "atoms_in_the_cell": {"Al": 9, "Hf": 11, "La": 7, "O": 64, "Y": 12}, "density_g_per_cm3": 6.195, "youngs_modulus_gpa": 109.613, "mean_coordination": 5.795, "mean_bond_length_angstrom": 2.185, "formation_energy_ev_per_atom": -3.682, "static_dielectric_constant": 18.534, "refractive_index": 1.956, "tauc_gap_ev": 5.687, "bulk_modulus_gpa": 113.564, "shear_modulus_gpa": 40.927, "electronic_dielectric_constant": 3.729, "hse06_gap_between_levels_at_gamma_ev": 5.298, "failures": [], "structure_from_the_learned_potential": {"cubic_cell_side_angstrom": 11.234, "positions_angstrom": {"Al": [[8.245, 4.839, 7.549], [3.181, 7.084, 0.6], [8.857, 9.956, 7.818], [3.651, 8.119, 9.094], [3.973, 1.795, 11.172], [2.822, 2.763, 8.374], [10.966, 1.018, 7.633], [2.052, 5.702, 9.721], [0.665, 5.842, 4.692]], "Hf": [[2.583, 8.256, 3.451], [6.469, 7.407, 0.434], [8.49, 1.89, 6.117], [8.574, 9.784, 10.691], [8.815, 2.251, 9.909], [4.307, 9.933, 5.839], [0.721, 2.875, 4.883], [2.522, 10.759, 8.747], [6.658, 8.408, 3.971], [9.149, 7.236, 5.77], [6.444, 0.426, 4.049]], "La": [[9.562, 0.911, 2.559], [0.12, 10.041, 5.3], [6.691, 3.204, 1.173], [3.069, 4.176, 2.111], [5.899, 0.827, 8.81], [5.196, 4.786, 9.586], [9.189, 5.767, 10.461]], "O": [[1.096, 3.496, 0.911], [2.974, 1.35, 1.257], [2.906, 1.525, 9.698], [2.856, 9.755, 2.012], [9.287, 3.267, 0.433], [3.169, 5.505, 11.087], [5.348, 0.776, 11.068], [2.279, 8.883, 8.062], [10.293, 6.399, 4.244], [4.529, 4.663, 5.722], [4.057, 9.83, 9.776], [4.392, 0.464, 4.497], [7.363, 7.481, 2.275], [8.002, 7.701, 10.195], [1.984, 6.956, 4.964], [1.036, 11.154, 7.383], [2.212, 7.864, 10.569], [1.053, 4.57, 3.527], [10.189, 2.863, 3.637], [0.422, 0.352, 1.586], [6.906, 2.806, 10.031], [2.474, 6.713, 2.162], [8.708, 8.745, 4.281], [9.556, 5.968, 7.297], [4.493, 8.079, 4.508], [0.542, 0.868, 4.352], [2.486, 9.871, 4.847], [0.556, 8.762, 3.087], [6.875, 5.45, 0.082], [8.259, 8.558, 6.991], [10.538, 2.371, 6.506], [7.999, 1.595, 7.998], [4.652, 7.866, 1.148], [6.269, 9.995, 5.416], [9.164, 4.01, 8.832], [5.478, 4.181, 2.888], [9.95, 9.426, 9.128], [5.169, 7.309, 9.867], [2.613, 2.566, 4.081], [6.857, 5.7, 8.121], [9.91, 9.237, 0.868], [8.85, 0.527, 10.971], [6.039, 10.03, 2.841], [1.225, 10.712, 10.263], [7.423, 10.172, 8.846], [0.315, 6.049, 9.378], [3.122, 6.382, 8.432], [7.172, 6.67, 5.111], [4.043, 0.108, 7.28], [4.538, 2.908, 8.064], [4.532, 3.387, 0.223], [0.669, 4.709, 6.013], [10.879, 8.16, 6.468], [9.681, 11.207, 6.941], [6.407, 2.099, 5.386], [1.909, 4.019, 9.13], [2.053, 2.514, 6.818], [8.147, 3.906, 6.085], [4.686, 8.359, 7.294], [6.785, 9.449, 0.277], [8.454, 0.52, 4.628], [10.874, 1.909, 9.168], [10.107, 6.151, 1.208], [7.212, 1.373, 2.464]], "Y": [[3.699, 6.561, 6.261], [2.398, 0.488, 3.203], [0.321, 8.096, 8.496], [9.71, 7.797, 2.543], [0.897, 9.577, 0.836], [4.084, 2.368, 5.789], [6.646, 7.952, 8.314], [0.957, 1.603, 11.11], [0.0, 4.178, 7.94], [10.708, 4.264, 2.014], [4.827, 10.146, 0.873], [6.42, 4.572, 4.768]]}}, "structure_relaxed_by_dft": {"cubic_cell_side_angstrom": 11.22, "positions_angstrom": {"Al": [[8.23, 4.818, 7.534], [3.176, 7.084, 0.604], [8.841, 9.954, 7.807], [3.667, 8.124, 9.074], [3.963, 1.789, 11.152], [2.808, 2.773, 8.369], [10.962, 1.016, 7.613], [2.046, 5.711, 9.719], [0.667, 5.835, 4.687]], "Hf": [[2.58, 8.249, 3.453], [6.465, 7.403, 0.439], [8.484, 1.868, 6.099], [8.564, 9.781, 10.677], [8.808, 2.248, 9.89], [4.295, 9.92, 5.811], [0.709, 2.874, 4.875], [2.53, 10.762, 8.72], [6.661, 8.4, 3.982], [9.149, 7.221, 5.768], [6.447, 0.417, 4.048]], "La": [[9.55, 0.926, 2.524], [0.07, 10.024, 5.261], [6.682, 3.201, 1.162], [3.077, 4.171, 2.123], [5.89, 0.832, 8.796], [5.187, 4.784, 9.572], [9.187, 5.772, 10.433]], "O": [[1.101, 3.464, 0.932], [2.973, 1.31, 1.243], [2.9, 1.526, 9.678], [2.849, 9.729, 2.005], [9.271, 3.255, 0.441], [3.166, 5.506, 11.08], [5.351, 0.785, 11.053], [2.313, 8.88, 8.032], [10.28, 6.383, 4.234], [4.497, 4.643, 5.708], [4.069, 9.834, 9.748], [4.386, 0.443, 4.465], [7.358, 7.469, 2.286], [7.994, 7.7, 10.184], [1.983, 6.949, 4.957], [1.023, 11.105, 7.374], [2.217, 7.865, 10.552], [1.056, 4.562, 3.527], [10.161, 2.877, 3.641], [0.422, 0.339, 1.585], [6.895, 2.807, 10.01], [2.457, 6.707, 2.159], [8.712, 8.735, 4.29], [9.542, 5.94, 7.277], [4.484, 8.083, 4.502], [0.509, 0.871, 4.34], [2.467, 9.864, 4.835], [0.544, 8.758, 3.084], [6.863, 5.444, 0.083], [8.26, 8.551, 6.982], [10.522, 2.376, 6.499], [8.001, 1.585, 7.993], [4.649, 7.851, 1.162], [6.273, 9.984, 5.417], [9.149, 4.006, 8.826], [5.47, 4.142, 2.905], [9.935, 9.434, 9.115], [5.169, 7.313, 9.862], [2.601, 2.547, 4.083], [6.84, 5.687, 8.096], [9.891, 9.237, 0.875], [8.857, 0.533, 10.973], [6.046, 10.004, 2.841], [1.231, 10.688, 10.24], [7.408, 10.164, 8.838], [0.314, 6.071, 9.367], [3.13, 6.377, 8.43], [7.16, 6.66, 5.125], [4.039, 0.128, 7.246], [4.522, 2.914, 8.059], [4.511, 3.382, 0.231], [0.677, 4.707, 6.008], [10.879, 8.142, 6.467], [9.663, 11.203, 6.919], [6.396, 2.049, 5.418], [1.905, 4.029, 9.13], [2.02, 2.491, 6.83], [8.13, 3.884, 6.074], [4.694, 8.35, 7.281], [6.781, 9.445, 0.289], [8.464, 0.503, 4.597], [10.861, 1.905, 9.151], [10.094, 6.15, 1.199], [7.187, 1.37, 2.454]], "Y": [[3.684, 6.548, 6.262], [2.374, 0.479, 3.191], [0.351, 8.131, 8.496], [9.695, 7.791, 2.537], [0.895, 9.55, 0.829], [4.07, 2.337, 5.785], [6.643, 7.939, 8.298], [0.953, 1.585, 11.093], [0.003, 4.178, 7.929], [10.698, 4.271, 2.012], [4.822, 10.146, 0.879], [6.4, 4.566, 4.785]]}}, "run_times": ["melt and quench on the learned potential PET-MAD-S 1.6 (with VASP's single points, to correct its pressure), 6 runs (98 to 103 atoms): 4,267 to 8,634 s each on 4 vCPUs (AMD EPYC, Intel Xeon).", "r²SCAN+rVV10 relaxation in VASP, 6 runs (98 to 103 atoms): 429 to 905 s each on 16 vCPUs (AMD EPYC, Intel Xeon).", "r²SCAN response to a field in VASP, 4 runs (100 to 103 atoms): 1,970 to 4,551 s each on 16 vCPUs (AMD EPYC).", "r²SCAN+rVV10 force constants in VASP, 4 runs (100 to 103 atoms): 602 to 864 s each on 16 vCPUs (AMD EPYC, Intel Xeon).", "r²SCAN+rVV10 elastic constants in VASP, 6 runs (98 to 103 atoms): 1,071 to 2,420 s each on 16 vCPUs (AMD EPYC).", "HSE06 levels in VASP, 4 runs (100 to 103 atoms): 289 to 474 s each on 16 vCPUs (AMD EPYC, Intel Xeon).", "r²SCAN optical spectrum in VASP, 4 runs (100 to 103 atoms): 626 to 836 s each on 16 vCPUs (AMD EPYC, Intel Xeon).", "r²SCAN response to a field in VASP (again, by damped steps, as the Born charges had missed their sum rule) (100 atoms): 3,722 s on 16 vCPUs (AMD EPYC)."]}